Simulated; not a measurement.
{"formula": "IrInGe", "space_group": "Pnma", "property": "relaxed structure and formation energy", "method": {"name": "r²SCAN", "program": "our DFT code", "known_error": "On alloys and other crystals with few anions or none in our tests, it missed measured formation enthalpies by 0.05 eV per atom and volumes by 1.5% on average. Its competing phases and elements may have used any of our builds. Put on one zero, their energies agreed within 0.13 meV per atom in nine of ten, but about one magnetic run in fifty ended in another state."}, "notes": ["A learned potential took the relaxation's first steps, and DFT finished it. No distortion of lower symmetry was looked for, except any that an order of spins or orbitals brings, so the crystal may be unstable against one.", "The values with spin–orbit coupling rest on a further run, with no atom moved. All the others leave it out. In our tests on six compounds, our DFT code and VASP differed by 0.01 eV per atom on average in the coupling's effect on the formation energy.", "The hull is built from a list of measured and predicted phases of these elements, in the same method. Most of those were relaxed by a learned potential and then loosely by DFT, which in a few left the potential's cell as it was.", "In our tests the cohesive energies of 22 transition metals missed by 0.4 eV per atom on average, and a compound carries its elements' errors in proportion.", "The states at the Fermi level are averaged over about 0.1 eV.", "The formation energy is relative to fcc Ir, tetragonal In and diamond Ge."], "values": {"formation_energy_eV_per_atom": -0.241, "energy_above_hull_meV_per_atom": 56, "cohesive_energy_eV_per_atom": 4.71, "band_gap_eV": 0.0, "states_at_fermi_level_per_eV_per_atom": 0.42, "unenhanced_sommerfeld_coefficient_mJ_per_K2_per_mol_of_atoms": 0.99, "density_g_per_cm3": 12.06, "volume_Å3_per_atom": 17.43, "magnetic_order": "none", "formation_energy_with_spin_orbit_eV_per_atom": -0.228, "band_gap_with_spin_orbit_eV": 0.0, "states_at_fermi_level_with_spin_orbit_per_eV_per_atom": 0.41, "dimensions_of_bonding": 3, "is_polar": false, "nearest_neighbours_Å": {"Ir–Ge": 2.55, "Ir–In": 2.82}, "neighbours": {"Ir": "4 Ge (3 at 2.55 and 1 at 2.62 Å) and 5 In (2 at 2.82, 2 at 2.86 and 1 at 2.89 Å)", "In": "5 Ir (2 at 2.82, 2 at 2.86 and 1 at 2.89 Å), 6 Ge at 2.98 to 3.35 Å and 2 In at 3.24 Å", "Ge": "4 Ir (3 at 2.55 and 1 at 2.62 Å), 2 Ge at 2.88 Å and 6 In at 2.98 to 3.35 Å"}, "shortest_distances_of_other_pairs_Å": {"Ir–Ir": 3.81}, "lowest_mixture_of_other_formulas": [{"formula": "Ir4Ge5", "space_group": "P-4c2", "share_of_atoms": 0.5, "formation_energy_eV_per_atom": -0.355, "structure_is_from": "the Materials Project"}, {"formula": "IrIn3", "space_group": "Pnma", "share_of_atoms": 0.444, "formation_energy_eV_per_atom": -0.269, "structure_is_from": "the Materials Project"}, {"formula": "Ge", "share_of_atoms": 0.056}], "energy_above_that_mixture_meV_per_atom": 56}, "structure": {"cell": {"a": 6.739, "b": 3.814, "c": 8.139}, "sites": [["Ir", "4c", 0.2227, 0.25, 0.1376], ["In", "4c", 0.4613, 0.25, 0.8426], ["Ge", "4c", 0.3567, 0.25, 0.4403]], "relaxed_in": "r²SCAN", "before_relaxation": {"source": "a calculated one from the Alexandria database", "space_group": "Pnma", "cell": {"a": 6.939, "b": 3.756, "c": 8.266}, "sites": [["Ir", "4c", 0.2214, 0.25, 0.1351], ["In", "4c", 0.4631, 0.25, 0.8433], ["Ge", "4c", 0.359, 0.25, 0.4347]]}}, "notes_on_the_results": {"notes": ["Another structure of this formula, one built by analogy with a form of PtInGe, in space group P4/nmm, lies 26 meV per atom below the crystal. That structure has a formation energy of −0.266 eV per atom and 19.1 Å³ per atom, and is listed with 6 atoms in its primitive cell. On its own mesh of k-points, that structure's gap is zero in r²SCAN.", "No lower state came from starting with parallel or opposed spins."]}, "run_times": {"relaxation_and_ground_state": ["The learned potential PET-MAD, first guess at the structure, which DFT may not use (12 atoms): 10 s on 4 vCPUs (AMD EPYC).", "Our DFT code, r²SCAN single point, 10 runs (12 atoms): from 15 s (168 k-points, light settings) to 45 s (168 k-points, spin-polarised, light settings) on 4 vCPUs (Intel Xeon), summing to 4.9 min.", "Our DFT code, r²SCAN single point, 3 runs (spin-polarised, light settings): from 22 s (12 atoms, 168 k-points) to 36 s (24 atoms, 96 k-points) on 16 vCPUs (Intel Xeon), summing to 86 s.", "Our DFT code, r²SCAN relaxation, 2 runs (12 atoms): 16 s (200 k-points, 6 steps) and 27 s (420 k-points, 4 steps) on 16 vCPUs (Intel Xeon).", "Our DFT code, r²SCAN single point with band energies (12 atoms, 216 k-points, bands at 204 k-points): 22 s on 16 vCPUs (Intel Xeon).", "Our DFT code, r²SCAN single point with density of states (12 atoms, 108 k-points, 864-point k-mesh for the density of states): 16 s on 16 vCPUs (Intel Xeon).", "Our DFT code, r²SCAN+SOC single point with density of states (12 atoms, 108 k-points, 864-point k-mesh for the density of states): 23 s on 16 vCPUs (AMD EPYC).", "Together these used 71 vCPU-minutes."]}}